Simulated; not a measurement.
{"formula": "YAg5S4", "space_group": "Immm", "property": "refractive index and optical absorption", "method": {"name": "r²SCAN by independent particles, moved to HSE06's gap, without excitons, local fields, phonons or spin–orbit coupling", "program": "dft", "known_error": "In our tests on 54 crystals with direct gaps over 1.2 eV, it missed the refractive index measured below the gap by 3% on average, while Abbe numbers were about a quarter too high, and absorption near the edge was often only half the measured."}, "notes": ["The onsets share the error of HSE06's gap. In our tests on 80 compounds of Cu or Ag, HSE06 missed the measured gap by 0.35 eV on average, and was usually too narrow.", "The remaining notes are on the crystal's structure and ground state.", "r²SCAN puts Cu's and Ag's filled d levels too high, so such a compound's gap is typically 0.6 to 1.1 eV too narrow, and can close."], "structure": {"cell": {"a": 4.021, "b": 7.359, "c": 14.221}, "sites": [["Ag", "2a", 0, 0, 0], ["Ag", "8l", 0, 0.2612, 0.3214], ["Y", "2d", 0.5, 0, 0.5], ["S", "4h", 0, 0.2583, 0.5], ["S", "4j", 0.5, 0, 0.3062]], "relaxed_in": "r²SCAN", "starting_structure": "a calculated one from the Alexandria database"}, "values": {"refractive_index_at_long_wavelengths": 2.73, "electronic_permittivity": 7.47, "refractive_index_at_589_nm": 3.03, "refractive_index_at_589_nm_by_polarisation": {"along a": 2.87, "along b": 3.12, "along c": 3.08}, "birefringence_at_long_wavelengths": 0.022, "birefringence_at_589_nm": 0.247, "abbe_number": null, "onset_of_direct_absorption_at_1_per_μm_eV": 1.35, "onset_above_band_gap_eV": 0.25, "onset_of_direct_absorption_at_10_per_μm_eV": 2.66, "direct_absorption_at_589_nm_per_μm": 6.4, "efficiency_of_an_ideal_solar_cell_0.5_μm_thick_by_direct_absorption_percent": 23.9}, "ground_state": {"method": "r²SCAN", "program": "dft", "energy_above_hull_meV_per_atom": 63, "magnetic_order": "none"}, "notes_on_the_results": {"notes": ["Every transition is moved up by 0.56 eV, which makes the least direct gap 1.21 eV, as in HSE06. The band gap in HSE06 is 1.10 eV, and without phonons nothing is absorbed between the two.", "The transition across r²SCAN's least direct gap, at Γ, is allowed: its Kane energy 2|p|²/m is 1.01 eV, as a mean over polarisations (3.0 along a, 0.00 along b and 0.00 along c).", "Some polarisation reaches 1 per μm at 1.23 eV, and at 1.83 eV all of them do, a spread of 0.60 eV. By axis, it is first reached at 1.23 eV along a, 1.83 eV along b and 1.82 eV along c.", "Up to 8 eV, the mean ε₂, smoothed by 0.1 eV, has peaks of 9.4 at 4.9 eV and 7.7 at 6.3 eV.", "Light of 589 nm lies above the direct gap, so the index there is the real part of a complex one, which we haven't tested and which can change fast with the wavelength. The mean index doesn't rise from 656 nm to 486, where it is 3.08 and 3.03, so it has no Abbe number.", "Sunlight (AM1.5G) offers 44.2 mA/cm² above the band gap of 1.10 eV, of which a film 500 nm thick on a mirror, with no reflection at its front, absorbs 32.4 by direct transitions. With only the radiative loss of a perfect absorber with that gap, a film's efficiency would be 23.9%."]}, "run_times": {"this_property": ["HSE06 single point with band energies (10 atoms, 80 k-points, bands at 2 k-points): 28 s on 16 vCPUs (AMD EPYC).", "r²SCAN single point with independent-particle optics (10 atoms, 160 k-points, 80-point k-mesh for the optics, 111 bands, k·p interpolation between the k-points): 56 s on 4 vCPUs (AMD EPYC).", "r²SCAN single point with independent-particle optics (10 atoms, 160 k-points, 1 k-point for the optics, 20 empty bands): 19 s on 4 vCPUs (AMD EPYC).", "Together these used 12 vCPU-minutes."]}}